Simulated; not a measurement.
{"series": "A free film of polar orthorhombic (Pca2₁) ZrO2 with (011) faces, 8 layers of cations thick, bare", "what_changes": "the strain", "about": "These values are gathered from the members' own records, and the series may have further members that aren't given here. A pair of members is compared in the methods that have both. The methods disagree on it if two put it in opposite orders, each by more than any stated margin, and it's otherwise too close to tell if one is within that margin. Signs are counted likewise. A percentage is null where the mean size is within the margin. Agreement between methods doesn't show that they're right.", "quantities": [{"quantity": "the film's energy over the compound's usual crystal, in meV per cation", "methods_and_checks": ["Single points, in VASP unless another code is named, on r²SCAN+rVV10 structures that the learned potential PET-MAD searched, at 0 K with static nuclei. One-shot HSE06 is HSE06's energy and levels on r²SCAN+rVV10's orbitals, without self-consistency. r²SCAN+rVV10's bare surface energies, as means over Wulff shapes, against 17 measured on oxides, nearly all by calorimetry on powders: 28% off on average (our mark is 25%), and 7 are too large in size; the changes between them are 79% off (mark 50%), and 37 of 49 go the right way. This missed our marks. The measurements disagree too: monoclinic ZrO2 has 3.45 J/m² by its heat of solution (Radha et al., 2009), and 1.93 by that of adsorbing water (Drazin and Castro, 2015). r²SCAN+rVV10's shifts of the outer atoms, against 18 from diffraction on TiO2, Al2O3, MgO and ZnO: 64% off on average (our mark is 40%), and 12 are too large in size; 16 of 18 have the right sign. This missed our marks. A search with twice the effort, from another seed, found a lower form, by over 0.02 J/m², in 0 of 40 bare films that keep their phase. The largest gain was 0.00 J/m², or 0% of their mean surface energy. The records give the forms so found, but a film with no such start may have missed as much."], "members": [{"member": "at -3% biaxial strain", "note": "A film that we count as having left this phase is 0.80 J/m² lower in r²SCAN+rVV10. Its faces have over 11 μC/cm² of uncancelled charge. Any faces with which it leaves its phase are passed over, so its faces needn't be those that it has at other thicknesses.", "r²SCAN+rVV10": 735.8, "r²SCAN": 688.4, "PBEsol": 640.4, "LDA": 680.0, "one-shot HSE06": 655.1, "HSE06": 655.2}, {"member": "at -1.5% biaxial strain", "note": "A film that we count as having left this phase is 0.57 J/m² lower in r²SCAN+rVV10. Its faces have over 11 μC/cm² of uncancelled charge. Any faces with which it leaves its phase are passed over, so its faces needn't be those that it has at other thicknesses.", "r²SCAN+rVV10": 653.8, "r²SCAN": 601.1, "PBEsol": 561.9, "LDA": 607.4, "one-shot HSE06": 569.0, "HSE06": 568.9}, {"member": "at its crystal's own lattice", "note": "A film that we count as having left this phase is 0.37 J/m² lower in r²SCAN+rVV10. Its faces have over 11 μC/cm² of uncancelled charge. Any faces with which it leaves its phase are passed over, so its faces needn't be those that it has at other thicknesses.", "r²SCAN+rVV10": 606.6, "r²SCAN": 548.9, "PBEsol": 516.7, "LDA": 572.0, "one-shot HSE06": 525.0, "HSE06": 524.7}, {"member": "at +1.5% biaxial strain", "note": "It has left its phase, as it was cut.", "r²SCAN+rVV10": 530.8, "r²SCAN": 460.4, "PBEsol": 438.1, "LDA": 517.4, "one-shot HSE06": 440.1, "HSE06": 438.5}, {"member": "at +3% biaxial strain", "note": "It has left its phase, as it was cut.", "r²SCAN+rVV10": 587.4, "r²SCAN": 510.6, "PBEsol": 495.4, "LDA": 590.0, "one-shot HSE06": 495.0, "HSE06": 493.0}, {"member": "with its lattice free", "note": "It has left its phase, as it was cut.", "r²SCAN+rVV10": 409.5, "r²SCAN": 349.6, "PBEsol": 310.4, "LDA": 362.6, "one-shot HSE06": 316.4, "HSE06": 314.9}], "agreement": {"margin": 3.0, "all methods": {"on_each_member's_sign": {"agree": 6, "disagree": 0}, "on_each_pair's_order": {"agree": 14, "disagree": 1}}, "r²SCAN against r²SCAN+rVV10": {"on_each_member's_sign": {"agree": 6, "disagree": 0}, "on_each_pair's_order": {"agree": 15, "disagree": 0}, "mean_difference": -60.8, "mean_absolute_difference_as_percent_of_the_mean_size": 10.4, "mean_absolute_difference_in_changes_between_members_as_percent_of_their_mean_size": 10.0}, "PBEsol against r²SCAN+rVV10": {"on_each_member's_sign": {"agree": 6, "disagree": 0}, "on_each_pair's_order": {"agree": 15, "disagree": 0}, "mean_difference": -93.5, "mean_absolute_difference_as_percent_of_the_mean_size": 15.9, "mean_absolute_difference_in_changes_between_members_as_percent_of_their_mean_size": 2.8}, "LDA against r²SCAN+rVV10": {"on_each_member's_sign": {"agree": 6, "disagree": 0}, "on_each_pair's_order": {"agree": 14, "disagree": 1}, "mean_difference": -32.4, "mean_absolute_difference_as_percent_of_the_mean_size": 5.7, "mean_absolute_difference_in_changes_between_members_as_percent_of_their_mean_size": 20.0}, "one-shot HSE06 against r²SCAN+rVV10": {"on_each_member's_sign": {"agree": 6, "disagree": 0}, "on_each_pair's_order": {"agree": 15, "disagree": 0}, "mean_difference": -87.2, "mean_absolute_difference_as_percent_of_the_mean_size": 14.9, "mean_absolute_difference_in_changes_between_members_as_percent_of_their_mean_size": 5.0}, "HSE06 against r²SCAN+rVV10": {"on_each_member's_sign": {"agree": 6, "disagree": 0}, "on_each_pair's_order": {"agree": 15, "disagree": 0}, "mean_difference": -88.1, "mean_absolute_difference_as_percent_of_the_mean_size": 15.0, "mean_absolute_difference_in_changes_between_members_as_percent_of_their_mean_size": 5.7}}}, {"quantity": "the film's gap, in eV", "methods_and_checks": ["Single points, in VASP unless another code is named, on r²SCAN+rVV10 structures that the learned potential PET-MAD searched, at 0 K with static nuclei. One-shot HSE06 is HSE06's energy and levels on r²SCAN+rVV10's orbitals, without self-consistency. The crystals' ionisation energies in HSE06, one-shot or self-consistent, against 9 from photoemission on oxides and GaN: 7% off on average (our mark is 10%), and 3 are too large in size; the changes between them are 71% off (mark 50%), and 24 of 27 go the right way. This missed our marks. A search with twice the effort, from another seed, found a lower form, by over 0.02 J/m², in 0 of 40 bare films that keep their phase. The largest gain was 0.00 J/m², or 0% of their mean surface energy. The records give the forms so found, but a film with no such start may have missed as much. One-shot gaps are wider than self-consistent ones by 10% in TiO2, 32% in CeO2, and within 5% of them in our other compounds that had both."], "members": [{"member": "at -3% biaxial strain", "note": "A film that we count as having left this phase is 0.80 J/m² lower in r²SCAN+rVV10. Its faces have over 11 μC/cm² of uncancelled charge. Any faces with which it leaves its phase are passed over, so its faces needn't be those that it has at other thicknesses.", "r²SCAN+rVV10": 1.86, "one-shot HSE06": 3.05, "HSE06": 2.72}, {"member": "at -1.5% biaxial strain", "note": "A film that we count as having left this phase is 0.57 J/m² lower in r²SCAN+rVV10. Its faces have over 11 μC/cm² of uncancelled charge. Any faces with which it leaves its phase are passed over, so its faces needn't be those that it has at other thicknesses.", "r²SCAN+rVV10": 2.71, "one-shot HSE06": 3.91, "HSE06": 3.62}, {"member": "at its crystal's own lattice", "note": "A film that we count as having left this phase is 0.37 J/m² lower in r²SCAN+rVV10. Its faces have over 11 μC/cm² of uncancelled charge. Any faces with which it leaves its phase are passed over, so its faces needn't be those that it has at other thicknesses.", "r²SCAN+rVV10": 2.87, "one-shot HSE06": 3.99, "HSE06": 3.73}, {"member": "at +1.5% biaxial strain", "note": "It has left its phase, as it was cut.", "r²SCAN+rVV10": 4.23, "one-shot HSE06": 5.42, "HSE06": 5.31}, {"member": "at +3% biaxial strain", "note": "It has left its phase, as it was cut.", "r²SCAN+rVV10": 4.26, "one-shot HSE06": 5.45, "HSE06": 5.33}, {"member": "with its lattice free", "note": "It has left its phase, as it was cut.", "r²SCAN+rVV10": 4.4, "one-shot HSE06": 5.59, "HSE06": 5.5}], "agreement": {"margin": 0.05, "all methods": {"on_each_member's_sign": {"agree": 6, "disagree": 0}, "on_each_pair's_order": {"agree": 14, "disagree": 0, "too_close_to_tell": 1}}, "one-shot HSE06 against r²SCAN+rVV10": {"on_each_member's_sign": {"agree": 6, "disagree": 0}, "on_each_pair's_order": {"agree": 14, "disagree": 0, "too_close_to_tell": 1}, "mean_difference": 1.18, "mean_absolute_difference_as_percent_of_the_mean_size": 34.8, "mean_absolute_difference_in_changes_between_members_as_percent_of_their_mean_size": 2.1}, "HSE06 against r²SCAN+rVV10": {"on_each_member's_sign": {"agree": 6, "disagree": 0}, "on_each_pair's_order": {"agree": 14, "disagree": 0, "too_close_to_tell": 1}, "mean_difference": 0.98, "mean_absolute_difference_as_percent_of_the_mean_size": 28.9, "mean_absolute_difference_in_changes_between_members_as_percent_of_their_mean_size": 10.8}}}, {"quantity": "the vacuum's level beside the polarisation's negative face, over that beside its positive one, in eV", "methods_and_checks": ["Single points, in VASP unless another code is named, on r²SCAN+rVV10 structures that the learned potential PET-MAD searched, at 0 K with static nuclei. One-shot HSE06 is HSE06's energy and levels on r²SCAN+rVV10's orbitals, without self-consistency. It hasn't been checked against measurements. A search with twice the effort, from another seed, found a lower form, by over 0.02 J/m², in 0 of 40 bare films that keep their phase. The largest gain was 0.00 J/m², or 0% of their mean surface energy. The records give the forms so found, but a film with no such start may have missed as much."], "members": [{"member": "at -3% biaxial strain", "note": "A film that we count as having left this phase is 0.80 J/m² lower in r²SCAN+rVV10. Its faces have over 11 μC/cm² of uncancelled charge. Any faces with which it leaves its phase are passed over, so its faces needn't be those that it has at other thicknesses.", "r²SCAN+rVV10": 1.27, "r²SCAN": 1.26, "PBEsol": 1.05, "LDA": 1.08}, {"member": "at -1.5% biaxial strain", "note": "A film that we count as having left this phase is 0.57 J/m² lower in r²SCAN+rVV10. Its faces have over 11 μC/cm² of uncancelled charge. Any faces with which it leaves its phase are passed over, so its faces needn't be those that it has at other thicknesses.", "r²SCAN+rVV10": 1.77, "r²SCAN": 1.77, "PBEsol": 1.6, "LDA": 1.61}, {"member": "at its crystal's own lattice", "note": "A film that we count as having left this phase is 0.37 J/m² lower in r²SCAN+rVV10. Its faces have over 11 μC/cm² of uncancelled charge. Any faces with which it leaves its phase are passed over, so its faces needn't be those that it has at other thicknesses.", "r²SCAN+rVV10": 1.7, "r²SCAN": 1.73, "PBEsol": 1.56, "LDA": 1.57}, {"member": "at +1.5% biaxial strain", "note": "It has left its phase, as it was cut.", "r²SCAN+rVV10": -0.01, "r²SCAN": -0.01, "PBEsol": -0.01, "LDA": -0.01}, {"member": "at +3% biaxial strain", "note": "It has left its phase, as it was cut.", "r²SCAN+rVV10": 0.0, "r²SCAN": 0.0, "PBEsol": 0.0, "LDA": 0.0}, {"member": "with its lattice free", "note": "It has left its phase, as it was cut.", "r²SCAN+rVV10": 0.0, "r²SCAN": 0.0, "PBEsol": 0.0, "LDA": 0.0}], "agreement": {"margin": 0.05, "all methods": {"on_each_member's_sign": {"agree": 3, "disagree": 0, "too_close_to_tell": 3}, "on_each_pair's_order": {"agree": 11, "disagree": 0, "too_close_to_tell": 4}}, "r²SCAN against r²SCAN+rVV10": {"on_each_member's_sign": {"agree": 3, "disagree": 0, "too_close_to_tell": 3}, "on_each_pair's_order": {"agree": 11, "disagree": 0, "too_close_to_tell": 4}, "mean_difference": 0.00333, "mean_absolute_difference_as_percent_of_the_mean_size": 0.8, "mean_absolute_difference_in_changes_between_members_as_percent_of_their_mean_size": 1.3}, "PBEsol against r²SCAN+rVV10": {"on_each_member's_sign": {"agree": 3, "disagree": 0, "too_close_to_tell": 3}, "on_each_pair's_order": {"agree": 11, "disagree": 0, "too_close_to_tell": 4}, "mean_difference": -0.0883, "mean_absolute_difference_as_percent_of_the_mean_size": 11.2, "mean_absolute_difference_in_changes_between_members_as_percent_of_their_mean_size": 11.5}, "LDA against r²SCAN+rVV10": {"on_each_member's_sign": {"agree": 3, "disagree": 0, "too_close_to_tell": 3}, "on_each_pair's_order": {"agree": 11, "disagree": 0, "too_close_to_tell": 4}, "mean_difference": -0.08, "mean_absolute_difference_as_percent_of_the_mean_size": 10.1, "mean_absolute_difference_in_changes_between_members_as_percent_of_their_mean_size": 10.2}}}, {"quantity": "the polar shift in the film's middle, as a percentage of the crystal's", "methods_and_checks": ["Single points, in VASP unless another code is named, on r²SCAN+rVV10 structures that the learned potential PET-MAD searched, at 0 K with static nuclei. One-shot HSE06 is HSE06's energy and levels on r²SCAN+rVV10's orbitals, without self-consistency. It hasn't been checked against measurements. A search with twice the effort, from another seed, found a lower form, by over 0.02 J/m², in 0 of 40 bare films that keep their phase. The largest gain was 0.00 J/m², or 0% of their mean surface energy. The records give the forms so found, but a film with no such start may have missed as much."], "members": [{"member": "at -3% biaxial strain", "note": "A film that we count as having left this phase is 0.80 J/m² lower in r²SCAN+rVV10. Its faces have over 11 μC/cm² of uncancelled charge. Any faces with which it leaves its phase are passed over, so its faces needn't be those that it has at other thicknesses.", "r²SCAN+rVV10": 69.0}, {"member": "at -1.5% biaxial strain", "note": "A film that we count as having left this phase is 0.57 J/m² lower in r²SCAN+rVV10. Its faces have over 11 μC/cm² of uncancelled charge. Any faces with which it leaves its phase are passed over, so its faces needn't be those that it has at other thicknesses.", "r²SCAN+rVV10": 64.0}, {"member": "at its crystal's own lattice", "note": "A film that we count as having left this phase is 0.37 J/m² lower in r²SCAN+rVV10. Its faces have over 11 μC/cm² of uncancelled charge. Any faces with which it leaves its phase are passed over, so its faces needn't be those that it has at other thicknesses.", "r²SCAN+rVV10": 37.0}, {"member": "at +1.5% biaxial strain", "note": "It has left its phase, as it was cut."}, {"member": "at +3% biaxial strain", "note": "It has left its phase, as it was cut."}, {"member": "with its lattice free", "note": "It has left its phase, as it was cut."}]}]}